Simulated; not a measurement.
{"formula": "AgBi2CuO2Se2", "space_group": "P-4m2", "property": "spin–orbit splittings at the band edges", "method": {"name": "r²SCAN with spin–orbit coupling", "program": "dft", "known_error": "In our tests on 11 semiconductors with no atom heavier than tellurium, r²SCAN's split-off energies were typically 5% under the measured ones (in Carrier and Wei, arXiv:cond-mat/0403409), while its gaps are usually too narrow, and its spin splittings have had only one test against measurement (Sakano et al., arXiv:1205.3005)."}, "notes": ["The bands, and so the gap, were made self-consistent with spin–orbit coupling, with no atom moved.", "Coordinates of k are in the reciprocal axes of the conventional cell.", "The remaining notes are on the crystal's structure and ground state.", "r²SCAN binds monovalent Cu in oxides too weakly against divalent Cu and the metal, by about 0.1 eV for each Cu atom in our test against measurement. So it makes Cu₂O unstable against CuO and Cu, though the real one is stable.", "The ground state's two gaps alone don't show whether spin–orbit coupling has inverted the bands.", "r²SCAN puts Cu's and Ag's filled d levels too high, so such a compound's gap is typically 0.6 to 1.1 eV too narrow, and can close.", "With spin–orbit coupling a gap in r²SCAN is usually too narrow, unless the bands are inverted, so it needn't be nearer the real one than the gap without."], "caution": "Some of these results are doubtful; see the notes after them.", "structure": {"cell": {"a": 3.949, "c": 9.36}, "sites": [["Ag", "1a", 0, 0, 0], ["Bi", "2g", 0, 0.5, 0.367], ["Cu", "1b", 0.5, 0.5, 0], ["O", "1c", 0.5, 0.5, 0.5], ["O", "1d", 0, 0, 0.5], ["Se", "2g", 0, 0.5, 0.8104]], "relaxed_in": "r²SCAN", "starting_structure": "a calculated one from the Open Quantum Materials Database"}, "values": {"r²SCAN_gap_without_the_coupling_eV": 0.65, "r²SCAN_gap_with_the_coupling_eV": 0.39, "valence_top_at": "near k = (0.19, 0.19, 0)", "conduction_bottom_at": "Z", "valence_spin_splitting_meV": 7, "conduction_spin_splitting_meV": 0, "conduction_spin_splitting_coefficient_α_eV_Å": "under 0.05"}, "ground_state": {"method": "r²SCAN", "program": "dft", "energy_above_hull_meV_per_atom": 27, "magnetic_order": "none"}, "notes_on_the_results": {"notes": ["In so narrow a gap the coupling may have inverted the bands, which this calculation doesn't check.", "Without the coupling, neither edge is a threefold level that lies clear of the other bands, so no split-off energy is given.", "Spins at the valence edge: the band's two branches lie 7.0 meV apart. The edge is a valley away from the k-points at which time reversal makes them meet, so it has no linear coefficient.", "Spins at the conduction edge: the band's two branches lie within 1 meV of each other. Near Z they have no splitting that is linear in k, or one with a coefficient under 0.05 eV Å. The fit gives about 0.044, which is too small to be resolved here."]}, "run_times": {"this_property": ["r²SCAN+SOC single point with band energies (8 atoms, 100 k-points, with a search for the band edges over many further k-points): 23 s on 16 vCPUs (AMD EPYC)."]}}